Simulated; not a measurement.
{"series": "A molecule breaks one of a surface atom's bonds (the proton's relay: none; the surface: Si(111), with one H on each top Si atom; the site: 1; the bond: to *Si (a back bond); the atom's end groups: F₃; the atom's bonds to the solid: 1; the added atom: Si)", "what_changes": "the etchant", "about": "These values are gathered from the members' own records, and the series may have further members that aren't given here. A pair of members is compared in the methods that have both. The methods disagree on it if two put it in opposite orders, each by more than any stated margin, and it's otherwise too close to tell if one is within that margin. Signs are counted likewise. A percentage is null where the mean size is within the margin. Agreement between methods doesn't show that they're right.", "quantities": [{"quantity": "the barrier from the lowest earlier minimum on the surface to the saddle, in eV", "methods_and_checks": [{"for": ["F₂"], "about": "Plane-wave PAW DFT on slabs in the DFT code, with no zero-point terms. A learned potential proposed the structures, r²SCAN+rVV10 converged them, and any other method is a single point on those. Where 17 saddles from the same search were set against experiments, mostly for small molecules on silicon and metals, r²SCAN+rVV10's energy from the gas was off by 0.38 eV on average (70% of their mean size), and too low in 16. Against seven measured activation energies of eliminations from silanes, halodisilanes and germanes in the gas, r²SCAN+rVV10 with zero-point terms was off by 0.18 eV on average (8%), and missed our mark on the changes between like reactions (0.28 eV off, or about 100% of their mean size). On those molecules ωB97M-V (7%) and CCSD(T) (5%) met our marks. The highest step of one atom's removal didn't predict the measured activation energies of eight whole etches of Si and SiO₂, and missed our mark. Three of those, all by halogens or their atoms, had a stage for which no path to a stable product was found, and the other five were off by 0.8 eV on average (about 80%). RPBE has no dispersion term, so can put a state that dispersion binds, as it does a large adsorbed molecule, far too high. The methods' agreement is therefore also counted without it."}, {"for": ["HF", "H₂O"], "about": "Plane-wave PAW DFT on slabs in the DFT code, with no zero-point terms. A learned potential proposed the structures, r²SCAN+rVV10 converged them, and any other method is a single point on those. Where 17 saddles from the same search were set against experiments, mostly for small molecules on silicon and metals, r²SCAN+rVV10's energy from the gas was off by 0.38 eV on average (70% of their mean size), and too low in 16. Against seven measured activation energies of eliminations from silanes, halodisilanes and germanes in the gas, r²SCAN+rVV10 with zero-point terms was off by 0.18 eV on average (8%), and missed our mark on the changes between like reactions (0.28 eV off, or about 100% of their mean size). On those molecules ωB97M-V (7%) and CCSD(T) (5%) met our marks. The highest step of one atom's removal didn't predict the measured activation energies of eight whole etches of Si and SiO₂, and missed our mark. Three of those, all by halogens or their atoms, had a stage for which no path to a stable product was found, and the other five were off by 0.8 eV on average (about 80%). RPBE has no dispersion term, so can put a state that dispersion binds, as it does a large adsorbed molecule, far too high. The methods' agreement is therefore also counted without it. A value “on a cluster” is a hybrid's on the slab, corrected to the named method on a cluster that is cut from it, and so isn't independent of that hybrid's."}], "members": [{"member": "F₂", "note": "No path was found. A search for the etchant's first reaction there has a record of its own."}, {"member": "HF", "r²SCAN+rVV10": 1.41, "CCSD(T) on a cluster": 1.8, "HSE06-D3(BJ)": 1.63, "rev-vdW-DF2": 1.46, "RPBE": 1.67, "ωB97M-V": 1.66}, {"member": "H₂O", "r²SCAN+rVV10": 1.46, "CCSD(T) on a cluster": 1.75, "HSE06-D3(BJ)": 1.59, "rev-vdW-DF2": 1.48, "RPBE": 1.64, "ωB97M-V": 1.66}], "agreement": {"margin": 0.03, "all methods but CCSD(T) on a cluster and RPBE": {"on_each_member's_sign": {"agree": 2, "disagree": 0}, "on_each_pair's_order": {"agree": 0, "disagree": 1}}, "all methods": {"on_each_member's_sign": {"agree": 2, "disagree": 0}, "on_each_pair's_order": {"agree": 0, "disagree": 1}}, "HSE06-D3(BJ) against r²SCAN+rVV10": {"on_each_member's_sign": {"agree": 2, "disagree": 0}, "on_each_pair's_order": {"agree": 0, "disagree": 1}, "mean_difference": 0.175, "mean_absolute_difference_as_percent_of_the_mean_size": 12.2, "mean_absolute_difference_in_changes_between_members_as_percent_of_their_mean_size": 180.0}, "rev-vdW-DF2 against r²SCAN+rVV10": {"on_each_member's_sign": {"agree": 2, "disagree": 0}, "on_each_pair's_order": {"agree": 0, "disagree": 0, "too_close_to_tell": 1}, "mean_difference": 0.035, "mean_absolute_difference_as_percent_of_the_mean_size": 2.4, "mean_absolute_difference_in_changes_between_members_as_percent_of_their_mean_size": 60.0}, "ωB97M-V against r²SCAN+rVV10": {"on_each_member's_sign": {"agree": 2, "disagree": 0}, "on_each_pair's_order": {"agree": 0, "disagree": 0, "too_close_to_tell": 1}, "mean_difference": 0.225, "mean_absolute_difference_as_percent_of_the_mean_size": 15.7, "mean_absolute_difference_in_changes_between_members_as_percent_of_their_mean_size": 100.0}, "CCSD(T) on a cluster against r²SCAN+rVV10": {"on_each_member's_sign": {"agree": 2, "disagree": 0}, "on_each_pair's_order": {"agree": 0, "disagree": 1}, "mean_difference": 0.34, "mean_absolute_difference_as_percent_of_the_mean_size": 23.7, "mean_absolute_difference_in_changes_between_members_as_percent_of_their_mean_size": 200.0}, "RPBE against r²SCAN+rVV10": {"on_each_member's_sign": {"agree": 2, "disagree": 0}, "on_each_pair's_order": {"agree": 0, "disagree": 0, "too_close_to_tell": 1}, "mean_difference": 0.22, "mean_absolute_difference_as_percent_of_the_mean_size": 15.3, "mean_absolute_difference_in_changes_between_members_as_percent_of_their_mean_size": 160.0}}}, {"quantity": "the largest rise on the whole way from the reactants to the products, any desorption included, in eV", "methods_and_checks": [{"for": ["F₂"], "about": "Plane-wave PAW DFT on slabs in the DFT code, with no zero-point terms. A learned potential proposed the structures, r²SCAN+rVV10 converged them, and any other method is a single point on those. Where 17 saddles from the same search were set against experiments, mostly for small molecules on silicon and metals, r²SCAN+rVV10's energy from the gas was off by 0.38 eV on average (70% of their mean size), and too low in 16. Against seven measured activation energies of eliminations from silanes, halodisilanes and germanes in the gas, r²SCAN+rVV10 with zero-point terms was off by 0.18 eV on average (8%), and missed our mark on the changes between like reactions (0.28 eV off, or about 100% of their mean size). On those molecules ωB97M-V (7%) and CCSD(T) (5%) met our marks. The highest step of one atom's removal didn't predict the measured activation energies of eight whole etches of Si and SiO₂, and missed our mark. Three of those, all by halogens or their atoms, had a stage for which no path to a stable product was found, and the other five were off by 0.8 eV on average (about 80%). RPBE has no dispersion term, so can put a state that dispersion binds, as it does a large adsorbed molecule, far too high. The methods' agreement is therefore also counted without it."}, {"for": ["HF", "H₂O"], "about": "Plane-wave PAW DFT on slabs in the DFT code, with no zero-point terms. A learned potential proposed the structures, r²SCAN+rVV10 converged them, and any other method is a single point on those. Where 17 saddles from the same search were set against experiments, mostly for small molecules on silicon and metals, r²SCAN+rVV10's energy from the gas was off by 0.38 eV on average (70% of their mean size), and too low in 16. Against seven measured activation energies of eliminations from silanes, halodisilanes and germanes in the gas, r²SCAN+rVV10 with zero-point terms was off by 0.18 eV on average (8%), and missed our mark on the changes between like reactions (0.28 eV off, or about 100% of their mean size). On those molecules ωB97M-V (7%) and CCSD(T) (5%) met our marks. The highest step of one atom's removal didn't predict the measured activation energies of eight whole etches of Si and SiO₂, and missed our mark. Three of those, all by halogens or their atoms, had a stage for which no path to a stable product was found, and the other five were off by 0.8 eV on average (about 80%). RPBE has no dispersion term, so can put a state that dispersion binds, as it does a large adsorbed molecule, far too high. The methods' agreement is therefore also counted without it. A value “on a cluster” is a hybrid's on the slab, corrected to the named method on a cluster that is cut from it, and so isn't independent of that hybrid's."}], "members": [{"member": "F₂", "note": "No path was found. A search for the etchant's first reaction there has a record of its own."}, {"member": "HF", "r²SCAN+rVV10": 1.41, "CCSD(T) on a cluster": 1.8, "HSE06-D3(BJ)": 1.63, "rev-vdW-DF2": 1.46, "RPBE": 1.67, "ωB97M-V": 1.66}, {"member": "H₂O", "r²SCAN+rVV10": 1.46, "CCSD(T) on a cluster": 1.75, "HSE06-D3(BJ)": 1.59, "rev-vdW-DF2": 1.48, "RPBE": 1.68, "ωB97M-V": 1.66}], "agreement": {"margin": 0.03, "all methods but CCSD(T) on a cluster and RPBE": {"on_each_member's_sign": {"agree": 2, "disagree": 0}, "on_each_pair's_order": {"agree": 0, "disagree": 1}}, "all methods": {"on_each_member's_sign": {"agree": 2, "disagree": 0}, "on_each_pair's_order": {"agree": 0, "disagree": 1}}, "HSE06-D3(BJ) against r²SCAN+rVV10": {"on_each_member's_sign": {"agree": 2, "disagree": 0}, "on_each_pair's_order": {"agree": 0, "disagree": 1}, "mean_difference": 0.175, "mean_absolute_difference_as_percent_of_the_mean_size": 12.2, "mean_absolute_difference_in_changes_between_members_as_percent_of_their_mean_size": 180.0}, "rev-vdW-DF2 against r²SCAN+rVV10": {"on_each_member's_sign": {"agree": 2, "disagree": 0}, "on_each_pair's_order": {"agree": 0, "disagree": 0, "too_close_to_tell": 1}, "mean_difference": 0.035, "mean_absolute_difference_as_percent_of_the_mean_size": 2.4, "mean_absolute_difference_in_changes_between_members_as_percent_of_their_mean_size": 60.0}, "ωB97M-V against r²SCAN+rVV10": {"on_each_member's_sign": {"agree": 2, "disagree": 0}, "on_each_pair's_order": {"agree": 0, "disagree": 0, "too_close_to_tell": 1}, "mean_difference": 0.225, "mean_absolute_difference_as_percent_of_the_mean_size": 15.7, "mean_absolute_difference_in_changes_between_members_as_percent_of_their_mean_size": 100.0}, "CCSD(T) on a cluster against r²SCAN+rVV10": {"on_each_member's_sign": {"agree": 2, "disagree": 0}, "on_each_pair's_order": {"agree": 0, "disagree": 1}, "mean_difference": 0.34, "mean_absolute_difference_as_percent_of_the_mean_size": 23.7, "mean_absolute_difference_in_changes_between_members_as_percent_of_their_mean_size": 200.0}, "RPBE against r²SCAN+rVV10": {"on_each_member's_sign": {"agree": 2, "disagree": 0}, "on_each_pair's_order": {"agree": 0, "disagree": 0, "too_close_to_tell": 1}, "mean_difference": 0.24, "mean_absolute_difference_as_percent_of_the_mean_size": 16.7, "mean_absolute_difference_in_changes_between_members_as_percent_of_their_mean_size": 80.0}}}, {"quantity": "the saddle's energy from the gas, in eV", "methods_and_checks": [{"for": ["F₂"], "about": "Plane-wave PAW DFT on slabs in the DFT code, with no zero-point terms. A learned potential proposed the structures, r²SCAN+rVV10 converged them, and any other method is a single point on those. Where 17 saddles from the same search were set against experiments, mostly for small molecules on silicon and metals, r²SCAN+rVV10's energy from the gas was off by 0.38 eV on average (70% of their mean size), and too low in 16. Against seven measured activation energies of eliminations from silanes, halodisilanes and germanes in the gas, r²SCAN+rVV10 with zero-point terms was off by 0.18 eV on average (8%), and missed our mark on the changes between like reactions (0.28 eV off, or about 100% of their mean size). On those molecules ωB97M-V (7%) and CCSD(T) (5%) met our marks. The highest step of one atom's removal didn't predict the measured activation energies of eight whole etches of Si and SiO₂, and missed our mark. Three of those, all by halogens or their atoms, had a stage for which no path to a stable product was found, and the other five were off by 0.8 eV on average (about 80%). RPBE has no dispersion term, so can put a state that dispersion binds, as it does a large adsorbed molecule, far too high. The methods' agreement is therefore also counted without it."}, {"for": ["HF", "H₂O"], "about": "Plane-wave PAW DFT on slabs in the DFT code, with no zero-point terms. A learned potential proposed the structures, r²SCAN+rVV10 converged them, and any other method is a single point on those. Where 17 saddles from the same search were set against experiments, mostly for small molecules on silicon and metals, r²SCAN+rVV10's energy from the gas was off by 0.38 eV on average (70% of their mean size), and too low in 16. Against seven measured activation energies of eliminations from silanes, halodisilanes and germanes in the gas, r²SCAN+rVV10 with zero-point terms was off by 0.18 eV on average (8%), and missed our mark on the changes between like reactions (0.28 eV off, or about 100% of their mean size). On those molecules ωB97M-V (7%) and CCSD(T) (5%) met our marks. The highest step of one atom's removal didn't predict the measured activation energies of eight whole etches of Si and SiO₂, and missed our mark. Three of those, all by halogens or their atoms, had a stage for which no path to a stable product was found, and the other five were off by 0.8 eV on average (about 80%). RPBE has no dispersion term, so can put a state that dispersion binds, as it does a large adsorbed molecule, far too high. The methods' agreement is therefore also counted without it. A value “on a cluster” is a hybrid's on the slab, corrected to the named method on a cluster that is cut from it, and so isn't independent of that hybrid's."}], "members": [{"member": "F₂", "note": "No path was found. A search for the etchant's first reaction there has a record of its own."}, {"member": "HF", "r²SCAN+rVV10": 1.18, "CCSD(T) on a cluster": 1.6, "HSE06-D3(BJ)": 1.44, "rev-vdW-DF2": 1.26, "RPBE": 1.64, "ωB97M-V": 1.46}, {"member": "H₂O", "r²SCAN+rVV10": 1.24, "CCSD(T) on a cluster": 1.56, "HSE06-D3(BJ)": 1.41, "rev-vdW-DF2": 1.3, "RPBE": 1.68, "ωB97M-V": 1.46}], "agreement": {"margin": 0.03, "all methods but CCSD(T) on a cluster and RPBE": {"on_each_member's_sign": {"agree": 2, "disagree": 0}, "on_each_pair's_order": {"agree": 0, "disagree": 0, "too_close_to_tell": 1}}, "all methods": {"on_each_member's_sign": {"agree": 2, "disagree": 0}, "on_each_pair's_order": {"agree": 0, "disagree": 1}}, "HSE06-D3(BJ) against r²SCAN+rVV10": {"on_each_member's_sign": {"agree": 2, "disagree": 0}, "on_each_pair's_order": {"agree": 0, "disagree": 0, "too_close_to_tell": 1}, "mean_difference": 0.215, "mean_absolute_difference_as_percent_of_the_mean_size": 17.8, "mean_absolute_difference_in_changes_between_members_as_percent_of_their_mean_size": 150.0}, "rev-vdW-DF2 against r²SCAN+rVV10": {"on_each_member's_sign": {"agree": 2, "disagree": 0}, "on_each_pair's_order": {"agree": 1, "disagree": 0}, "mean_difference": 0.07, "mean_absolute_difference_as_percent_of_the_mean_size": 5.8, "mean_absolute_difference_in_changes_between_members_as_percent_of_their_mean_size": 33.3}, "ωB97M-V against r²SCAN+rVV10": {"on_each_member's_sign": {"agree": 2, "disagree": 0}, "on_each_pair's_order": {"agree": 0, "disagree": 0, "too_close_to_tell": 1}, "mean_difference": 0.25, "mean_absolute_difference_as_percent_of_the_mean_size": 20.7, "mean_absolute_difference_in_changes_between_members_as_percent_of_their_mean_size": 100.0}, "CCSD(T) on a cluster against r²SCAN+rVV10": {"on_each_member's_sign": {"agree": 2, "disagree": 0}, "on_each_pair's_order": {"agree": 0, "disagree": 1}, "mean_difference": 0.37, "mean_absolute_difference_as_percent_of_the_mean_size": 30.6, "mean_absolute_difference_in_changes_between_members_as_percent_of_their_mean_size": 166.7}, "RPBE against r²SCAN+rVV10": {"on_each_member's_sign": {"agree": 2, "disagree": 0}, "on_each_pair's_order": {"agree": 1, "disagree": 0}, "mean_difference": 0.45, "mean_absolute_difference_as_percent_of_the_mean_size": 37.2, "mean_absolute_difference_in_changes_between_members_as_percent_of_their_mean_size": 33.3}}}, {"quantity": "the reaction energy, in eV", "methods_and_checks": [{"for": ["F₂"], "about": "Plane-wave PAW DFT on slabs in the DFT code, with no zero-point terms. A learned potential proposed the structures, r²SCAN+rVV10 converged them, and any other method is a single point on those. Where 17 saddles from the same search were set against experiments, mostly for small molecules on silicon and metals, r²SCAN+rVV10's energy from the gas was off by 0.38 eV on average (70% of their mean size), and too low in 16. Against seven measured activation energies of eliminations from silanes, halodisilanes and germanes in the gas, r²SCAN+rVV10 with zero-point terms was off by 0.18 eV on average (8%), and missed our mark on the changes between like reactions (0.28 eV off, or about 100% of their mean size). On those molecules ωB97M-V (7%) and CCSD(T) (5%) met our marks. The highest step of one atom's removal didn't predict the measured activation energies of eight whole etches of Si and SiO₂, and missed our mark. Three of those, all by halogens or their atoms, had a stage for which no path to a stable product was found, and the other five were off by 0.8 eV on average (about 80%). RPBE has no dispersion term, so can put a state that dispersion binds, as it does a large adsorbed molecule, far too high. The methods' agreement is therefore also counted without it."}, {"for": ["HF", "H₂O"], "about": "Plane-wave PAW DFT on slabs in the DFT code, with no zero-point terms. A learned potential proposed the structures, r²SCAN+rVV10 converged them, and any other method is a single point on those. Where 17 saddles from the same search were set against experiments, mostly for small molecules on silicon and metals, r²SCAN+rVV10's energy from the gas was off by 0.38 eV on average (70% of their mean size), and too low in 16. Against seven measured activation energies of eliminations from silanes, halodisilanes and germanes in the gas, r²SCAN+rVV10 with zero-point terms was off by 0.18 eV on average (8%), and missed our mark on the changes between like reactions (0.28 eV off, or about 100% of their mean size). On those molecules ωB97M-V (7%) and CCSD(T) (5%) met our marks. The highest step of one atom's removal didn't predict the measured activation energies of eight whole etches of Si and SiO₂, and missed our mark. Three of those, all by halogens or their atoms, had a stage for which no path to a stable product was found, and the other five were off by 0.8 eV on average (about 80%). RPBE has no dispersion term, so can put a state that dispersion binds, as it does a large adsorbed molecule, far too high. The methods' agreement is therefore also counted without it. A value “on a cluster” is a hybrid's on the slab, corrected to the named method on a cluster that is cut from it, and so isn't independent of that hybrid's."}], "members": [{"member": "F₂", "note": "Its own record lists a doubt. A search for the etchant's first reaction there has a record of its own.", "r²SCAN+rVV10": -7.91, "HSE06-D3(BJ)": -7.64, "rev-vdW-DF2": -7.5, "RPBE": -7.52, "ωB97M-V": -7.95}, {"member": "HF", "r²SCAN+rVV10": -1.26, "CCSD(T) on a cluster": -1.29, "HSE06-D3(BJ)": -0.99, "rev-vdW-DF2": -1.09, "RPBE": -1.27, "ωB97M-V": -1.23}, {"member": "H₂O", "r²SCAN+rVV10": -0.9, "CCSD(T) on a cluster": -0.93, "HSE06-D3(BJ)": -0.66, "rev-vdW-DF2": -0.75, "RPBE": -0.91, "ωB97M-V": -0.89}], "agreement": {"margin": 0.03, "all methods but RPBE and CCSD(T) on a cluster": {"on_each_member's_sign": {"agree": 3, "disagree": 0}, "on_each_pair's_order": {"agree": 3, "disagree": 0}}, "all methods": {"on_each_member's_sign": {"agree": 3, "disagree": 0}, "on_each_pair's_order": {"agree": 3, "disagree": 0}}, "HSE06-D3(BJ) against r²SCAN+rVV10": {"on_each_member's_sign": {"agree": 3, "disagree": 0}, "on_each_pair's_order": {"agree": 3, "disagree": 0}, "mean_difference": 0.26, "mean_absolute_difference_as_percent_of_the_mean_size": 7.7, "mean_absolute_difference_in_changes_between_members_as_percent_of_their_mean_size": 0.4}, "rev-vdW-DF2 against r²SCAN+rVV10": {"on_each_member's_sign": {"agree": 3, "disagree": 0}, "on_each_pair's_order": {"agree": 3, "disagree": 0}, "mean_difference": 0.243, "mean_absolute_difference_as_percent_of_the_mean_size": 7.2, "mean_absolute_difference_in_changes_between_members_as_percent_of_their_mean_size": 3.7}, "ωB97M-V against r²SCAN+rVV10": {"on_each_member's_sign": {"agree": 3, "disagree": 0}, "on_each_pair's_order": {"agree": 3, "disagree": 0}, "mean_difference": 0.0, "mean_absolute_difference_as_percent_of_the_mean_size": 0.8, "mean_absolute_difference_in_changes_between_members_as_percent_of_their_mean_size": 1.0}, "RPBE against r²SCAN+rVV10": {"on_each_member's_sign": {"agree": 3, "disagree": 0}, "on_each_pair's_order": {"agree": 3, "disagree": 0}, "mean_difference": 0.123, "mean_absolute_difference_as_percent_of_the_mean_size": 4.1, "mean_absolute_difference_in_changes_between_members_as_percent_of_their_mean_size": 5.7}, "CCSD(T) on a cluster against r²SCAN+rVV10": {"on_each_member's_sign": {"agree": 2, "disagree": 0}, "on_each_pair's_order": {"agree": 1, "disagree": 0}, "mean_difference": -0.03, "mean_absolute_difference_as_percent_of_the_mean_size": 2.8, "mean_absolute_difference_in_changes_between_members_as_percent_of_their_mean_size": 0.0}}}, {"quantity": "the adsorption energy, in eV", "methods_and_checks": ["Plane-wave PAW DFT on slabs in the DFT code, with no zero-point terms. A learned potential proposed the structures, r²SCAN+rVV10 converged them, and any other method is a single point on those. Where 17 saddles from the same search were set against experiments, mostly for small molecules on silicon and metals, r²SCAN+rVV10's energy from the gas was off by 0.38 eV on average (70% of their mean size), and too low in 16. Against seven measured activation energies of eliminations from silanes, halodisilanes and germanes in the gas, r²SCAN+rVV10 with zero-point terms was off by 0.18 eV on average (8%), and missed our mark on the changes between like reactions (0.28 eV off, or about 100% of their mean size). On those molecules ωB97M-V (7%) and CCSD(T) (5%) met our marks. The highest step of one atom's removal didn't predict the measured activation energies of eight whole etches of Si and SiO₂, and missed our mark. Three of those, all by halogens or their atoms, had a stage for which no path to a stable product was found, and the other five were off by 0.8 eV on average (about 80%). RPBE has no dispersion term, so can put a state that dispersion binds, as it does a large adsorbed molecule, far too high. The methods' agreement is therefore also counted without it. A value “on a cluster” is a hybrid's on the slab, corrected to the named method on a cluster that is cut from it, and so isn't independent of that hybrid's."], "members": [{"member": "HF", "r²SCAN+rVV10": -0.23, "CCSD(T) on a cluster": -0.2, "HSE06-D3(BJ)": -0.2, "rev-vdW-DF2": -0.2, "RPBE": -0.03, "ωB97M-V": -0.21}, {"member": "H₂O", "r²SCAN+rVV10": -0.21, "CCSD(T) on a cluster": -0.19, "HSE06-D3(BJ)": -0.18, "rev-vdW-DF2": -0.17, "RPBE": 0.04, "ωB97M-V": -0.21}], "agreement": {"margin": 0.03, "all methods but CCSD(T) on a cluster and RPBE": {"on_each_member's_sign": {"agree": 2, "disagree": 0}, "on_each_pair's_order": {"agree": 0, "disagree": 0, "too_close_to_tell": 1}}, "all methods": {"on_each_member's_sign": {"agree": 0, "disagree": 1, "too_close_to_tell": 1}, "on_each_pair's_order": {"agree": 0, "disagree": 0, "too_close_to_tell": 1}}, "HSE06-D3(BJ) against r²SCAN+rVV10": {"on_each_member's_sign": {"agree": 2, "disagree": 0}, "on_each_pair's_order": {"agree": 0, "disagree": 0, "too_close_to_tell": 1}, "mean_difference": 0.03, "mean_absolute_difference_as_percent_of_the_mean_size": 13.6, "mean_absolute_difference_in_changes_between_members_as_percent_of_their_mean_size": null}, "rev-vdW-DF2 against r²SCAN+rVV10": {"on_each_member's_sign": {"agree": 2, "disagree": 0}, "on_each_pair's_order": {"agree": 0, "disagree": 0, "too_close_to_tell": 1}, "mean_difference": 0.035, "mean_absolute_difference_as_percent_of_the_mean_size": 15.9, "mean_absolute_difference_in_changes_between_members_as_percent_of_their_mean_size": null}, "ωB97M-V against r²SCAN+rVV10": {"on_each_member's_sign": {"agree": 2, "disagree": 0}, "on_each_pair's_order": {"agree": 0, "disagree": 0, "too_close_to_tell": 1}, "mean_difference": 0.01, "mean_absolute_difference_as_percent_of_the_mean_size": 4.5, "mean_absolute_difference_in_changes_between_members_as_percent_of_their_mean_size": null}, "CCSD(T) on a cluster against r²SCAN+rVV10": {"on_each_member's_sign": {"agree": 2, "disagree": 0}, "on_each_pair's_order": {"agree": 0, "disagree": 0, "too_close_to_tell": 1}, "mean_difference": 0.025, "mean_absolute_difference_as_percent_of_the_mean_size": 11.4, "mean_absolute_difference_in_changes_between_members_as_percent_of_their_mean_size": null}, "RPBE against r²SCAN+rVV10": {"on_each_member's_sign": {"agree": 0, "disagree": 1, "too_close_to_tell": 1}, "on_each_pair's_order": {"agree": 0, "disagree": 0, "too_close_to_tell": 1}, "mean_difference": 0.225, "mean_absolute_difference_as_percent_of_the_mean_size": 102.3, "mean_absolute_difference_in_changes_between_members_as_percent_of_their_mean_size": null}}}]}